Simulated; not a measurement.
{"formula": "MgZnSe2", "space_group": "Pna2_1", "property": "point defect", "of": {"defect": "Zn on Mg's site"}, "method": {"name": "HSE06 supercell at one k-point, with the atoms held where r²SCAN+rVV10 left them after a search in PBEsol, and corrected for its size", "program": "VASP 6.6.1, with our DFT code for the band gap and the permittivities, and pydefect 0.10.1 for the correction"}, "notes": ["Charges from +2 to −2 were calculated, in a supercell of 48 atoms whose images lie 9.7 Å apart. There, at one mean-value k-point, away from Γ, VASP relaxed 17 defect structures with PBEsol, and then, with r²SCAN+rVV10, the best at each charge that the defect held. A relaxation stops, often at its first step in the second functional, once it is predicted to gain under 4 meV more in the first or 8 meV in the second, and that gain is counted. One that runs out of steps may have up to 50 meV left. The size correction (after Kumagai and Oba) uses a static permittivity of 7.7 to 8.1 by axis.", "VASP then ran HSE06 on one of the defect's structures and on the perfect cell, with the atoms held. Those are the states that were stable in r²SCAN or might become so, and the hybrid hasn't tested any other charge. The valence-band top is the perfect cell's highest level, moved by r²SCAN's step from its k-point to the true top, and the gap of 3.1 eV is HSE06's by our DFT code.", "An electron that might trap itself beside it wasn't sought. Only the nearest neighbours are listed, so longer bonds may be left out.", "The remaining notes are on the crystal's structure and ground state.", "The gap in r²SCAN+rVV10 is typically 20 to 30% too narrow, by our tests."], "caution": "Some of these results are doubtful; see the notes after them.", "values": {"host_band_gap_eV": 3.12, "stable_charges": [0], "transition_levels": []}, "structure": {"cell": {"a": 7.081, "b": 8.201, "c": 6.677}, "sites": [["Mg", "4a", 0.0867, 0.1235, 0], ["Zn", "4a", 0.0802, 0.6258, 0.0021], ["Se", "4a", 0.0743, 0.6182, 0.3691], ["Se", "4a", 0.0912, 0.1324, 0.3847]], "relaxed_in": "r²SCAN+rVV10", "starting_structure": "a calculated one from the Alexandria database"}, "ground_state": {"method": "r²SCAN+rVV10", "program": "our DFT code", "energy_above_hull_meV_per_atom": 24, "magnetic_order": "none"}, "notes_on_the_results": {"notes": ["The defect is neutral at every Fermi level, with no level found in the gap. No positive state was found to be stable in the gap. No negative state was found to be stable in the gap.", "Counting from the valence-band top, the study from r²SCAN+rVV10's energies, in the same gap, has no level in the gap.", "At a charge of 0, it has 4 Se at 2.46 Å, where Mg had 4 Se at 2.56 Å.", "HSE06 often makes so wide a gap too narrow, by a few tenths of an eV or, in the widest, by over 2 eV, so levels may lie further from one edge or both than is given, and one just inside the true gap may be missed."], "on_the_method": {"known_error": "This sort of defect wasn't checked systematically, but donors' levels deeper than 0.1 eV were 0.3 eV from measured ones on average, and anion vacancies' 0.5 eV."}}, "run_times": {"this_property": ["Our DFT code, r²SCAN single point, 2 runs (16 atoms): 19 s (36 k-points) and 34 s (96 k-points) on 4 vCPUs (AMD EPYC).", "Our DFT code, r²SCAN single point with band energies (16 atoms, 36 k-points, bands at 72 k-points): 19 s on 16 vCPUs (AMD EPYC).", "Our DFT code, r²SCAN single point with band energies (16 atoms, 36 k-points, bands at 5 k-points): 22 s on 4 vCPUs (AMD EPYC).", "Our DFT code, HSE06 single point (16 atoms, 36 k-points): 2.2 min on 16 vCPUs (AMD EPYC).", "Our DFT code, r²SCAN single point with band energies (16 atoms, 54 k-points, bands at 4 k-points): 27 s on 4 vCPUs (AMD EPYC).", "Our DFT code, r²SCAN DFPT Γ-point phonons, permittivity and Born charges with their ground state (16 atoms, 48 k-points, further k-points of its own for the field's response): 2.1 min on 16 vCPUs (AMD EPYC).", "pydefect, finite-size charge corrections, 19 runs: 3 to 5 s each on 4 vCPUs (AMD EPYC), summing to 67 s.", "Its runs, timed or not, include those on the perfect crystal, and the semilocal search for the defect's structures."]}}